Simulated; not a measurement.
{"formula": "IrIn2Ga", "space_group": "I4_1/amd", "property": "Bader charges", "method": {"name": "r²SCAN, with Bader's analysis of the density", "program": "our DFT code", "known_error": "In our tests on over 100 crystals, our DFT code's and VASP's mean charges of an element differed by 0.01 e in the median, and by about 0.3 e at most, in perchlorates, where our DFT code's match a calculation with all the electrons."}, "notes": ["A Bader charge is not an oxidation state: in a salt it's usually smaller, and in an alloy it also counts how the atoms share the space.", "Our own script averages the atoms' charges, and gives any maximum of the density on a bond between two like atoms of a non-metal or metalloid to those atoms.", "The values leave out spin–orbit coupling.", "The remaining notes are on the crystal's structure and ground state.", "In an intermetallic compound, boride, carbide or silicide of a transition metal, the gap in r²SCAN can be too wide as well as too narrow."], "structure": {"origin_choice": 2, "cell": {"a": 10.023, "c": 4.784}, "sites": [["Ir", "4a", 0, 0.75, 0.125], ["In", "8c", 0, 0, 0], ["Ga", "4b", 0, 0.25, 0.375]], "relaxed_in": "r²SCAN", "starting_structure": "a calculated one from the Alexandria database"}, "values": {"mean_charges_e": {"Ir": -1.46, "In": 0.55, "Ga": 0.36}, "mean_basin_volumes_Å3": {"Ir": 30.8, "In": 32.9, "Ga": 23.5}}, "ground_state": {"method": "r²SCAN", "program": "our DFT code", "energy_above_hull_meV_per_atom": 83, "magnetic_order": "none"}, "run_times": {"this_property": ["Our DFT code, r²SCAN single point with Bader charges (8 atoms, 160 k-points): 22 s on 4 vCPUs (AMD EPYC)."]}}